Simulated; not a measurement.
{"formula": "LiMgIrO4", "space_group": "Imma", "property": "Bader charges", "method": {"name": "r²SCAN, with Bader's analysis of the density", "program": "our DFT code", "known_error": "In our tests on over 100 crystals, our DFT code's and VASP's mean charges of an element differed by 0.01 e in the median, and by about 0.3 e at most, in perchlorates, where our DFT code's match a calculation with all the electrons."}, "notes": ["Sites are numbered by element in the order of the structure's list, and are given only where an element's atoms differ by 0.05 e or more.", "A Bader charge is not an oxidation state: in a salt it's usually smaller, and in an alloy it also counts how the atoms share the space.", "Our own script averages the atoms' charges, and gives any maximum of the density on a bond between two like atoms of a non-metal or metalloid to those atoms.", "The values leave out spin–orbit coupling.", "The remaining notes are on the crystal's structure and ground state.", "With spin–orbit coupling a gap in r²SCAN is usually too narrow, so it needn't be nearer the real one than the gap without.", "The magnetic orders were compared without spin–orbit coupling, which is strong on Ir, and can change which is lowest.", "r²SCAN can choose the wrong magnetic order, or give one to a crystal that really has none."], "caution": "The crystal's structure or ground state is in some doubt; see the notes after the results.", "values": {"mean_charges_e": {"Li": 0.91, "Mg": 1.75, "Ir": 2.0, "O": -1.17}, "charges_of_unlike_sites_e": {"O1": -1.22, "O2": -1.11}, "mean_basin_volumes_Å3": {"Li": 3.4, "Mg": 4.5, "Ir": 11.6, "O": 14.3}}, "structure": {"cell": {"a": 5.998, "b": 6.164, "c": 8.308}, "sites": [["Li", "4e", 0, 0.25, 0.6379], ["Mg", "4c", 0.25, 0.25, 0.25], ["Ir", "4a", 0, 0, 0], ["O", "8h", 0, 0.0207, 0.2288], ["O", "8i", 0.217, 0.25, 1.0004]], "relaxed_in": "r²SCAN", "starting_structure": "a calculated one, made by putting other elements into a structure from the Materials Project or the Crystallography Open Database and relaxing it with the learned potential PET-OMat"}, "ground_state": {"method": "r²SCAN", "program": "our DFT code", "energy_above_hull_meV_per_atom": 22, "magnetic_order": "antiferromagnetic"}, "notes_on_the_results": {"notes": ["The remaining notes are on the crystal's structure and ground state.", "Without a U, the gap in r²SCAN of a compound with moments on an open d shell can be several times too narrow.", "By the formula's charges, its Ir has four 5d electrons, and in an octahedron spin–orbit coupling usually leaves such an ion with no moment (J = 0). So the real crystal may well have no moments on Ir, and no order of them. In our tests K₂OsBr₆ and Ba₂YIrO₆ kept their moments even with the coupling, though both are really non-magnetic (Warzanowski et al., doi:10.1103/PhysRevB.108.125120, 2023; and Hammerath et al., arXiv:1707.06027, 2017)."]}, "run_times": {"this_property": ["Our DFT code, r²SCAN single point with Bader charges (28 atoms, 144 k-points, spin-polarised): 37 s on 16 vCPUs (Intel Xeon)."]}}